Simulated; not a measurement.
{"step": "CH2NH* → CH2* + NH*", "face": "TaSi₂(10-12)", "about": "Part of a network of reactions for the thermal atomic layer deposition of TaSi2 on itself. The slab was cut from the crystal at rev-vdW-DF2's lattice (a = 4.800, c = 6.586 Å), and is 7.6 Å thick, with its lowest 52% of atoms held and Si outermost. In rev-vdW-DF2 it had the lowest surface energy of 24 endings of 6 low-index faces that aren't polar, each in its smallest cell, at chemical potentials midway between those of the film's equilibria with its two neighbouring solids. In rev-vdW-DF2's tests of this slab with Cl, CO and an adatom, a finer k-mesh than the energies' moved an energy of adsorption by up to 0.009 eV (0.6%), a wider cell (where the site was the same) by 0.01 eV (0.7%), and more held layers by 0.06 eV (3.8%), where the percentages are of those energies' mean size.", "method": "Plane-wave PAW DFT in our DFT code. rev-vdW-DF2 made the structures and vibrations, from starts that learned potentials proposed, and r²SCAN+rVV10, optB88-vdW and RPBE are single points on those structures. optB88-vdW is close kin to rev-vdW-DF2, so their agreement shows little, and RPBE has no dispersion, so it binds large fragments too weakly. A star marks what is adsorbed. Each fragment is alone in its cell on a clean face, where a film that grows is crowded and rough. Energies are electronic, with no zero-point energy unless they say so. The slab is Ta27Si60, with its lowest 45 atoms held, in a cell of 1.53 nm² by 22.5 Å, with a dipole correction. Its k-mesh is 2×2 shifted for structures and 3×3 shifted for energies, which are extrapolated from a Gaussian smearing of 0.2 eV. Each energy had a search for lower electronic states. rev-vdW-DF2's also tested for a magnet, and the other methods have spin only where it found one. Wavenumbers are with the slab held still, so by the reduced mass the stretch of a bond to one of its atoms is too low, by up to about half where that atom is much the lighter. Reactants and products are each at their lowest found, and apart, from runs that aren't among those timed here. Free molecules and solids were relaxed in rev-vdW-DF2 too, in cells and meshes of their own, and each method has one cutoff for them and the slab. Atoms count as bonded within 1.22 times the sum of their covalent radii plus 0.1 Å, and hollows of different stacking aren't told apart.", "search": "The learned potential PET-MAD began 18 scans and 40 guesses with the bonds half made, and refined the lowest, which it also tried at 24 other places. Another learned potential climbed from 32 copies of the lowest tops. DFT tried 2 of the lowest paths, and a lower one may exist. Moves between sites and conformers are taken to be faster than the step. One calculator jumped between all these structures, which is the likely cause of any warning on its trajectory's energy.", "known_errors": ["Against 15 barriers of small molecules on Ru, Rh, Ir and NiAl, derived from measurements (three are those of functionals that match molecular beams, one of them RPBE), the mean absolute error was 0.41 eV (46% of the mean size) in rev-vdW-DF2, 0.50 (55%) in r²SCAN+rVV10, 0.35 (39%) in optB88-vdW and 0.16 (18%) in RPBE. On average rev-vdW-DF2 put the 7 from the gas 0.56 eV (77%) too low, the 5 splittings on the surface 0.29 eV (31%) too low and the 3 recombinations 0.28 eV (22%) too high. In rev-vdW-DF2, 29 differences between them of over 0.2 eV (0.87 on average) were 58% off, and 86% had the right sign. So rev-vdW-DF2 missed our pass mark (0.2 eV and 25%, with differences under 50% off and 85% right in sign). RPBE met it. Trends between faces are barely tested. No measured case had a halogen, a precursor or a large ligand, or was on Mo or a silicide.", "A random 162 steps were searched again on PET-MAD alone, about three times as hard and from another seed. In rev-vdW-DF2 its top was over 0.1 eV lower (about 14% of a typical barrier) in 24, and that much higher in 11. Only 10 of the lower ones were converged saddles that lead to the products, and those were at most 0.5 eV lower.", "As a test of the program alone, VASP made r²SCAN+rVV10 single points on the same structures for 1099 steps of smaller fragments without spin. Its barriers differed from our DFT code's by a mean 0.004 eV (0.6% of their mean size), and by at most 0.03."], "outcome": "The top is a saddle that was converged on DFT's forces, with a negative curvature along its mode. DFT relaxations from its two sides gave the structures before and after it. Those could stop at 0.05 eV/Å, so either may be a shelf and no true minimum.", "top_above_the_reactants_eV": {"rev-vdW-DF2": 0.97, "r²SCAN+rVV10": 1.04, "optB88-vdW": 0.97, "RPBE": 1.05, "range": "0.08 eV, 8% of their mean size (0.07 eV without RPBE)"}, "top_above_the_free_molecule_eV": {"rev-vdW-DF2": -1.08, "r²SCAN+rVV10": -1.19, "optB88-vdW": -1.1, "RPBE": -0.14, "range": "1.05 eV, 120% of their mean size (0.11 eV without RPBE)", "signs": "agree"}, "reaction_energy_eV": {"rev-vdW-DF2": -0.96, "r²SCAN+rVV10": -1.01, "optB88-vdW": -1.0, "RPBE": -0.83, "range": "0.18 eV, 19% of their mean size (0.05 eV without RPBE)", "signs": "agree"}, "rates": {"about": "By transition-state theory, at kT/h over the highest in free energy of the top and the two sides, with no tunnelling, diffusion or count of equivalent paths. Where two fragments meet, a constant is per site, and is to be multiplied by both coverages. The adsorbate's atoms vibrate harmonically on a rigid slab, with imaginary modes and those under 50 cm⁻¹ raised to that, which understates the entropy of what is loosely bound.", "°C": [200, 300, 400], "forward": {"rev-vdW-DF2_zero_point_change_to_the_top_eV": -0.11, "rev-vdW-DF2_prefactor_over_the_top_at_300_°C_per_s": "1.1e+13", "log10_rate_constant_per_s": {"rev-vdW-DF2": [3.8, 5.5, 6.7], "r²SCAN+rVV10": [3.0, 4.9, 6.2], "optB88-vdW": [3.8, 5.5, 6.7], "RPBE": [3.0, 4.8, 6.1], "range": [0.8, 0.7, 0.6], "range_without_RPBE": [0.8, 0.6, 0.5]}}, "backward": {"rev-vdW-DF2_zero_point_change_to_the_top_eV": 0.0, "rev-vdW-DF2_prefactor_over_the_top_at_300_°C_per_s": "9.4e+12", "log10_rate_constant_per_s": {"rev-vdW-DF2": [-7.6, -4.0, -1.4], "r²SCAN+rVV10": [-8.9, -5.1, -2.4], "optB88-vdW": [-8.0, -4.3, -1.7], "RPBE": [-7.0, -3.5, -1.0], "range": [1.9, 1.6, 1.4], "range_without_RPBE": [1.3, 1.1, 1.0]}}, "from_the_gas": {"about": "Of an ideal gas that is trapped at every collision, and then either leaves or takes this step, on 15 sites a nm².", "collisions_per_site_and_s_at_10_Pa": [15000.0, 14000.0, 13000.0], "log10_chance_per_collision": {"rev-vdW-DF2": [0.0, 0.0, 0.0], "r²SCAN+rVV10": [0.0, 0.0, 0.0], "optB88-vdW": [0.0, 0.0, 0.0], "RPBE": [-3.2, -3.4, -3.5], "range": [3.2, 3.4, 3.5], "range_without_RPBE": [0.0, 0.0, 0.0]}}}, "in_rev-vdW-DF2": {"apart": {"CH2NH*": "C to 1 Si; N to 2 Ta", "CH2*": "C to 1 Si and 2 Ta; H to 1 Ta", "NH*": "N to 1 Si and 2 Ta"}, "along_the_path": {"before": {"eV_against_the_top_on_the_structures_mesh": -0.6, "parting_C1–N4_Å": 1.47, "bonded": "C to 1 Si and 1 Ta; N to 2 Ta"}, "top": {"eV_against_the_top_on_the_structures_mesh": 0.0, "parting_C1–N4_Å": 1.99, "bonded": "C to 1 Si and 1 Ta; N to 2 Ta"}, "after": {"eV_against_the_top_on_the_structures_mesh": -1.75, "parting_C1–N4_Å": 2.82, "bonded": "C to 1 Si and 1 Ta; N to 1 Si and 2 Ta"}}, "at_the_top": {"bonds_to_the_slab_Å": {"C1–Si(s)": [1.89], "C1–Ta(s)": [2.48], "N4–Ta(s)": [2.05, 2.2]}, "own_bonds_Å": {"C1–H2": 1.1, "C1–H3": 1.1, "N4–H5": 1.02}, "bader_charge_e": -1.43, "bader_charges_e": {"C1": -0.79, "H2": 0.06, "H3": 0.07, "N4": -1.15, "H5": 0.38}, "work_function_eV": {"clean": 4.94, "with_it": 4.61}, "d_band_centre_of_the_bonded_atoms_when_clean_eV": 0.59, "largest_move_of_a_slab_atom_Å": 1.38, "wavenumbers_cm-1": "496i 251 281 340 493 513 588 612 861 906 954 1302 2964 3058 3371", "structure_Å": "C1 0.00 0.00 0.81; H2 0.47 -0.60 1.60; H3 -0.81 0.63 1.20; N4 -1.46 -1.13 0.07; H5 -1.68 -1.55 0.97; Ta(s) 0.13 -1.48 -1.18; Si(s) 1.00 1.07 -0.39; Ta(s) -2.83 -0.37 -1.48"}}, "notes": ["No barrier was sought between the gas and its adsorbed state."], "doubts": ["Some of these results are doubtful; see the notes after them."], "notes_on_the_results": {"doubts": ["CH2NH* moves an atom of the slab by 1.27 Å, so it doesn't simply lie on the face as that was cut.", "CH2* moves an atom of the slab by 0.92 Å, so it doesn't simply lie on the face as that was cut.", "NH* moves an atom of the slab by 0.77 Å, so it doesn't simply lie on the face as that was cut.", "The top moves an atom of the slab by 1.38 Å, so it doesn't simply lie on the face as that was cut."]}, "run_times": ["a search for a fragment's poses with the learned potential PET-MAD (92 atoms): 140 s on 16 vCPUs (AMD EPYC).", "a search for a step's saddles with the learned potential PET-MAD (92 atoms): 1,188 s on 16 vCPUs (AMD EPYC).", "rev-vdW-DF2 search for a saddle and its ends in our DFT code, with the learned potential PET-MAD choosing the steps (92 atoms): 2,375 s on 16 vCPUs (Intel Xeon).", "rev-vdW-DF2 relaxation of a slab in our DFT code (87 atoms): 36 s on 16 vCPUs (AMD EPYC).", "rev-vdW-DF2 single point on a slab in our DFT code, with a search for lower electronic states, 3 runs (87 to 92 atoms): 24 to 346 s each on 16 vCPUs (AMD EPYC).", "r²SCAN+rVV10 single point on a slab in our DFT code, with a search for lower electronic states, 2 runs (87 to 92 atoms): 109 to 1,016 s each on 16 vCPUs (AMD EPYC, Intel Xeon).", "optB88-vdW single point on a slab in our DFT code, with a search for lower electronic states, 2 runs (87 to 92 atoms): 45 to 64 s each on 16 vCPUs (AMD EPYC).", "RPBE single point on a slab in our DFT code, with a search for lower electronic states, 2 runs (87 to 92 atoms): 39 to 112 s each on 16 vCPUs (AMD EPYC, Intel Xeon).", "searches for saddles and their ends with a learned potential, and not DFT (92 atoms): 8 s on one shared H100.", "rev-vdW-DF2 force constants of an adsorbate by finite differences in our DFT code (92 atoms): 850 s on 16 vCPUs (Intel Xeon)."]}